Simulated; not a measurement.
{"formula": "CsMoH2Cl8", "space_group": "P-1", "property": "relaxed structure and formation energy", "method": {"name": "r²SCAN+U+rVV10 (U = 2.7 eV on Mo)", "program": "dft", "known_error": "On oxides and halides with a U in our tests, it missed measured formation enthalpies by 0.03 eV per atom and volumes by 2% on average. Its competing phases and elements may have used any of our builds. Put on one zero, their energies agreed within 0.13 meV per atom in nine of ten, but about one magnetic run in fifty ended in another state."}, "notes": ["The hull is built from a list of measured and predicted phases of these elements, in the same method. Most of those were relaxed by a learned potential and then loosely by DFT, which in a few left the potential's cell as it was.", "The energies of the metals with a U, and of O₂, F₂ and Cl₂, each have a shift that is fitted to measured formation enthalpies.", "A label such as Cl1 counts that element's sites, in the structure's order.", "The formation energy is relative to bcc Cs, Mo's fitted energy, H₂ molecules and Cl₂'s fitted energy.", "Our list of phases has no other structure of this formula, so none was compared.", "Its gap is called direct or indirect in the zone of the magnetic cell, which is twice as large as the crystal's primitive cell and folds its bands.", "r²SCAN+U+rVV10 can choose the wrong magnetic order, or give one to a crystal that really has none."], "caution": "Some of these results are doubtful; see the notes after them.", "structure": {"cell": {"a": 6.182, "b": 6.283, "c": 8.813, "alpha": 60.97, "beta": 91.52, "gamma": 81.65}, "sites": [["Cs", "1a", 0, 0, 0], ["Mo", "1b", 0, 0, 0.5], ["H", "2i", 0.3824, 0.4594, 0.7209], ["Cl", "2i", 0.2116, 0.69, 0.4574], ["Cl", "2i", 0.105, 0.3055, 0.2417], ["Cl", "2i", 0.3057, 0.0092, 0.6529], ["Cl", "2i", 0.4475, 0.3341, 0.8882]], "relaxed_in": "r²SCAN+U+rVV10 (U = 2.7 eV on Mo)", "before_relaxation": {"source": "a calculated one from the Alexandria database", "space_group": "P-1", "cell": {"a": 6.644, "b": 6.667, "c": 9.539, "alpha": 74.39, "beta": 74.12, "gamma": 74.43}, "sites": [["Cs", "1a", 0, 0, 0], ["Mo", "1b", 0, 0, 0.5], ["H", "2i", 0.2759, 0.5403, 0.7347], ["Cl", "2i", 0.2088, 0.6509, 0.5146], ["Cl", "2i", 0.2196, 0.108, 0.2656], ["Cl", "2i", 0.2269, 0.0847, 0.6144], ["Cl", "2i", 0.3016, 0.4706, 0.8732]]}}, "values": {"formation_energy_eV_per_atom": -1.068, "energy_above_hull_meV_per_atom": 7, "band_gap_eV": 1.1, "gap_is_direct": false, "least_direct_gap_eV": 1.13, "density_g_per_cm3": 2.9, "volume_Å3_per_atom": 24.52, "magnetic_order": "antiferromagnetic", "kind_of_order_is_decided_in_this_method": true, "net_moment_μB_per_formula_unit": 0.0, "dimensions_of_bonding": 3, "is_polar": false, "nearest_neighbours_Å": {"H–Cl": 1.31, "Mo–Cl": 2.32, "Cs–Cl": 3.57}, "neighbours": {"Cs": "12 Cl at 3.57 to 3.75 Å [CsCl₁₂ cuboctahedron]", "Mo": "6 Cl (2 at 2.32, 2 at 2.34 and 2 at 2.38 Å) [MoCl₆ octahedron]", "H": "1 Cl at 1.31 Å, facing 1 Cl at 2.18 Å (Cl–H···Cl 168°)", "Cl1": "1 H at 2.18 Å (bonded to another atom), 1 Mo at 2.38 Å and 1 Cs at 3.62 Å", "Cl2": "1 Mo at 2.34 Å and 2 Cs at 3.59 and 3.75 Å", "Cl3": "1 Mo at 2.32 Å and 1 Cs at 3.62 Å", "Cl4": "1 H at 1.31 Å and 2 Cs at 3.57 and 3.59 Å (Cs–Cl–Cs 119°)"}, "lowest_mixture_of_other_formulas": [{"formula": "Cs2MoCl6", "space_group": "Fm-3m", "share_of_atoms": 0.375, "formation_energy_eV_per_atom": -1.755, "structure_is_from": "the Materials Project"}, {"formula": "HCl", "space_group": "Cmc2_1", "share_of_atoms": 0.333, "formation_energy_eV_per_atom": -0.576, "structure_is_from": "the Materials Project"}, {"formula": "MoCl5", "space_group": "P-1", "share_of_atoms": 0.25, "formation_energy_eV_per_atom": -0.9, "structure_is_from": "the Materials Project"}, {"formula": "Cl2", "share_of_atoms": 0.042}], "energy_above_that_mixture_meV_per_atom": 7}, "notes_on_the_results": {"notes": ["DFT reaches this structure both by itself and after a learned potential has taken the relaxation's first steps. No distortion of lower symmetry was looked for, except any that an order of spins or orbitals brings, so the crystal may be unstable against one.", "The lowest orders that were compared lie within 1 meV per magnetic atom of each other, so in this method the crystal would order only below about 10 K, if at all, unless other pairs of spins couple more strongly.", "The crystal's relaxation moved far from the starting structure.", "The crystal's strongest bonds, judged by their lengths, formed layers before its relaxation, and now form a three-dimensional network. A bond that joins them, Cs–Cl, has shortened from 5.10 to 3.57 Å.", "Occupations of the d shells' natural orbitals, out of 1 for each spin, with U = 2.7 eV on Mo: Mo, majority 0.98, 0.49, 0.47, 0.37 × 2 and minority 0.45, 0.44, 0.29 × 2, 0.21.", "The electrons with a U may settle in several states, and this is the lowest that a search found in this cell.", "The gap in r²SCAN+U+rVV10 may be too narrow, but a U on Mo or W can also open a gap in a crystal that is really a metal."]}, "run_times": {"relaxation_and_ground_state": ["The learned potential PET-MAD, first guess at the structure, which DFT may not use (12 atoms): 15 s on 4 vCPUs (Intel Xeon).", "r²SCAN+U+rVV10 single point, 31 runs: from 4 s (12 atoms, 72 k-points, light settings) to 44 s (12 atoms, 144 k-points, spin-polarised) on 16 vCPUs, summing to 10 min.", "r²SCAN+U+rVV10 search for the lowest filling of the orbitals, 3 runs (spin-polarised, light settings): from 69 s (24 atoms, 6 k-points) to 9.8 min (12 atoms, 8 k-points) on 4 vCPUs (Intel Xeon), summing to 18 min.", "r²SCAN+U+rVV10 relaxation, 4 runs (12 atoms, spin-polarised): from 11 s (72 k-points, 2 steps) to 63 s (18 k-points, 15 steps) on 16 vCPUs, summing to 2.1 min.", "r²SCAN+U+rVV10 single point with band energies, 2 runs (24 atoms, 72 k-points, spin-polarised): 32 s (bands at 80 k-points) and 86 s (bands at 30 k-points) on 16 vCPUs.", "Together these used 5.1 vCPU-hours."]}}